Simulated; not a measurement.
{"property": "core-level binding energies and their shifts (XPS)", "surface": "bare NiAl(110)", "species": "SF6 (sulfur hexafluoride), after a reaction on the surface. It is split into F3S (bonded to the surface's Ni) and 3 × F (bonded to the surface's Al). Within the adsorbate 3 S–F bonds opened.", "structure_from": "r²SCAN+rVV10 in our DFT code relaxed it, after a search with a learned potential. That search was for the whole adsorbate and met this product on the way, so other products may lie lower, and the barrier to it wasn't calculated. In that functional it lies at -4.29 eV from the clean slab and the free adsorbate.", "series": ["Core levels of the products of the adsorption of fluorinating gases on bare NiAl(110), changing the gas", "Core levels of the products of the adsorption of compounds of S on bare NiAl(110), changing the ligands", "Core levels of the products of the adsorption of the compounds MF6 on bare NiAl(110), changing the central atom M", "Core levels of the products of the adsorption of SF6 on bare silicides and aluminides, changing the compound"], "slab": "The slab was cut from the bulk crystal, with 4 atomic layers. The lowest 2 are held at the bulk's places. Here its cell has 32 Ni, 32 Al, S and 6 F in all, on 0.92 nm², which makes 1.08 of the added species per nm².", "definition": "A binding energy is the energy that takes one electron out of that atom's core shell, with the other electrons relaxed and the nuclei held, as in the main line of an X-ray photoelectron spectrum (XPS). It counts from the Fermi level. For a shift from a gas, the clean face's work function is added. A shift is this line less the other, so that a positive one is a higher binding energy. Its initial-state part is the change in the depth of the shell's Kohn–Sham level without a hole, and its final-state part is the rest, which is negative where the hole is better screened. Satellites, multiplets and vibrations are left out.", "method": "Plane-wave PAW DFT in VASP 6.6.1, in r²SCAN, RPBE and PBEsol, all on that one structure, with a cutoff of 450 eV, real-space projectors, Gaussian smearing of 0.15 eV, a Γ-centred 3×3 mesh, and the Coulomb kernel cut off across the vacuum. The PAW files are Ni, Al_GW, S_GW and F. Each energy is the difference of two self-consistent total energies, with and without the hole (ΔSCF). The hole is spherical and has no spin, and the rest of the core is frozen. The runs have no spin. The electron goes to the Fermi level. Our own classical correction, for a charge and its mirror image with the calculated dipole, takes out the repulsion of the hole's periodic images. Charges are Bader's, from critic2, and count the hole's own. They're only a rough guide to a shift, since a hole makes its atom's basin swell, and the border between two atoms of one element moves easily. So a species' gain of Bader electrons overstates what the hole draws from the slab, most of all where its atom is bonded to the surface. A bond here is a distance within about 0.4 Å of the sum of two covalent radii.", "scale": "The calculation gives only differences, so each functional is made to match one measured line of each element, which no shift depends on: S 2p3/2 at 170.2 eV in H2S gas (as given by Jolly, 1980); F 1s at 694.31 eV in HF gas (as given by Beach, 1985); Ni 2p3/2 at 852.8 eV from the Fermi level in NiAl (as given by Hsu et al., 1988); Al 2p3/2 at 72.7 eV from the Fermi level in aluminium (as given by Preobrajenski et al., 2021).", "known_errors": "Our lab check was on faces of metals, clean and with atoms or small molecules. r²SCAN missed 19 measured shifts of the substrate's own top atoms by 0.07 eV on average, or 20% of their mean size (RPBE by 0.06 eV and PBEsol by 0.06 eV), and by 0.1 at most, and had the right sign in 15 of the 15 of 0.2 eV or more. It missed 34 binding energies by 0.20 eV on average, or 0.05% (RPBE by 0.26 eV and PBEsol by 0.27 eV), and by 0.7 at most. In a change of those from one species or surface to another it missed by 0.29 eV, or 23% of the changes' mean size. That met our own marks. It had no case like this one, with such a species on this sort of substrate, so these values' errors may be larger. The scale of Al is set in a metallic crystal, and carries over to other materials less well. On such scales r²SCAN's binding energies of gases were off from measurements by -0.1 to +0.1 eV for Sn, -1.2 to -0.3 eV for Ti, -1.1 to -0.3 eV for Cr, +0.3 to +0.4 eV for Fe and +0.2 to +0.9 eV for Co (at most 0.3%), and no other element was tested. A distance between such a line and another element's has that error too, and shifts between like compounds should be surer. On the molecules by which we chose the PAW files, r²SCAN's shifts differed on average from those of all-electron PySCF, whose whole core relaxes, by 0.29 eV for S (6%; 6 molecules; 0.05 eV in the final-state part alone), 0.03 eV for F (3%; 8 molecules; 0.01 eV in the final-state part alone), 0.08 eV for Ni (8%; 3 molecules; 0.23 eV in the final-state part alone) and 0.15 eV for Al (6%; 6 molecules; 0.09 eV in the final-state part alone). In tests on Al, Cu or Ru, a line moved by 0.02 eV on average and 0.07 at most with the holes twice as far apart, at the same coverage (6 holes, in PBEsol); by 0.01 eV on average and 0.02 at most with a finer k-mesh (6 holes, in PBEsol); by 0.04 eV on average and 0.14 at most with a cutoff of 600 eV and exact projectors (6 holes, in r²SCAN). At the top of a tall species the holes' distance moved one by 0.11 eV. No thicker slab of a metal was tested. No shift of a surface species from a free molecule was checked against measurements, and such a one also has the error of the face's vacuum level. The lines are for this coverage, and include the field of the species in the other cells. In three PBEsol tests outside metals, a quarter of the coverage moved a line by 0.14 to 0.37 eV, or 14 to 27% of the species' change to the vacuum level. A line also depends on its structure: bonds 0.02 Å shorter moved one molecule's Hf 4f by 0.22 eV.", "substrate": {"about": "Its own lines are of a hole in a supercell of 128 atoms of the bulk crystal, at the slab's calculated lattice. The scales' crystals have lattices of their own, so even a pure metal's line can differ a little from the one that sets its scale.", "binding_energy_eV": {"Ni 2p3/2": {"r²SCAN": 852.87, "RPBE": 852.87, "PBEsol": 852.87}, "Al 2p3/2": {"r²SCAN": 72.42, "RPBE": 72.48, "PBEsol": 72.46}}, "clean_face's_work_function_eV": {"r²SCAN": 4.83, "RPBE": 4.62, "PBEsol": 4.81}, "work_function_with_the_species_in_r²SCAN_eV": 5.29}, "lines": [{"line": "S 2p3/2", "atom": "S1", "which_is": "S in F3S, bonded to 3 F, and to Ni of the surface", "atoms_like_it_with_itself": 1, "bond_lengths_ang": {"F": [1.57, 1.58, 1.58], "surface Ni": [1.96]}, "height_over_the_clean_face's_outermost_heavy_atom_ang": 2.0, "binding_energy_eV": {"r²SCAN": 167.43, "RPBE": 167.23, "PBEsol": 167.24}, "shifts": [{"from": "free SF6's S bonded to 6 F", "eV": {"r²SCAN": -7.83, "RPBE": -7.71, "PBEsol": -7.52}, "initial-state_part_in_r²SCAN_eV": -3.12, "final-state_part_in_r²SCAN_eV": -4.71}], "in_r²SCAN": {"bader_charge_without_and_with_the_hole_e": [2.06, 1.31], "species'_gain_of_bader_electrons_with_the_hole": 1.18, "correction_for_the_hole's_images_already_included_eV": 0.0}}, {"line": "F 1s", "atom": "F2", "which_is": "F, bonded to 2 Al of the surface", "atoms_like_it_with_itself": 1, "bond_lengths_ang": {"surface Al": [1.87, 1.93]}, "height_over_the_clean_face's_outermost_heavy_atom_ang": 1.4, "binding_energy_eV": {"r²SCAN": 684.83, "RPBE": 684.76, "PBEsol": 684.85}, "shifts": [{"from": "free SF6's F bonded to S", "eV": {"r²SCAN": -5.22, "RPBE": -5.21, "PBEsol": -5.14}, "initial-state_part_in_r²SCAN_eV": -1.42, "final-state_part_in_r²SCAN_eV": -3.8}], "in_r²SCAN": {"bader_charge_without_and_with_the_hole_e": [-0.93, -0.16], "species'_gain_of_bader_electrons_with_the_hole": 0.3, "correction_for_the_hole's_images_already_included_eV": -0.01}}, {"line": "F 1s", "atom": "F3", "which_is": "F, bonded to Al of the surface", "atoms_like_it_with_itself": 2, "bond_lengths_ang": {"surface Al": [1.69]}, "height_over_the_clean_face's_outermost_heavy_atom_ang": 1.8, "binding_energy_eV": {"r²SCAN": 683.47, "RPBE": 683.46, "PBEsol": 683.55}, "shifts": [{"from": "free SF6's F bonded to S", "eV": {"r²SCAN": -6.58, "RPBE": -6.52, "PBEsol": -6.43}, "initial-state_part_in_r²SCAN_eV": -3.31, "final-state_part_in_r²SCAN_eV": -3.27}], "in_r²SCAN": {"bader_charge_without_and_with_the_hole_e": [-0.87, -0.08], "species'_gain_of_bader_electrons_with_the_hole": 0.4, "range_of_the_like_atoms'_initial-state_shifts_from_this_one_eV": [0.0, 0.14], "correction_for_the_hole's_images_already_included_eV": -0.02}}, {"line": "F 1s", "atom": "F4", "which_is": "F in F3S, bonded to S", "atoms_like_it_with_itself": 3, "bond_lengths_ang": {"S": [1.58]}, "height_over_the_clean_face's_outermost_heavy_atom_ang": 2.9, "binding_energy_eV": {"r²SCAN": 686.3, "RPBE": 686.16, "PBEsol": 686.24}, "shifts": [{"from": "free SF6's F bonded to S", "eV": {"r²SCAN": -3.76, "RPBE": -3.81, "PBEsol": -3.74}, "initial-state_part_in_r²SCAN_eV": 0.23, "final-state_part_in_r²SCAN_eV": -3.99}], "in_r²SCAN": {"bader_charge_without_and_with_the_hole_e": [-0.66, 0.0], "species'_gain_of_bader_electrons_with_the_hole": 0.86, "range_of_the_like_atoms'_initial-state_shifts_from_this_one_eV": [-0.19, 0.01], "correction_for_the_hole's_images_already_included_eV": -0.03}}, {"line": "Ni 2p3/2", "atom": "Ni5", "which_is": "surface Ni bonded to 6 Al and 3 Ni, and to S of the species", "atoms_like_it_with_itself": 1, "bond_lengths_ang": {"Al": [2.48, 2.49, 2.5, 2.62, 2.63, 2.64], "Ni": [2.75, 2.87, 2.9], "species S": [1.96]}, "height_over_the_clean_face's_outermost_heavy_atom_ang": 0.1, "binding_energy_eV": {"r²SCAN": 853.82, "RPBE": 853.73, "PBEsol": 853.7}, "shifts": [{"from": "the substrate's own line", "eV": {"r²SCAN": 0.94, "RPBE": 0.86, "PBEsol": 0.83}, "initial-state_part_in_r²SCAN_eV": 0.99, "final-state_part_in_r²SCAN_eV": -0.05}], "in_r²SCAN": {"bader_charge_without_and_with_the_hole_e": [-1.28, -0.7], "correction_for_the_hole's_images_already_included_eV": 0.0}}, {"line": "Al 2p3/2", "atom": "Al6", "which_is": "surface Al bonded to 6 Ni and 4 Al, and to F of the species", "atoms_like_it_with_itself": 2, "bond_lengths_ang": {"Ni": [2.46, 2.55, 2.56, 2.57, 2.59, 2.62], "Al": [2.88, 2.91, 2.97, 3.01], "species F": [1.7]}, "height_over_the_clean_face's_outermost_heavy_atom_ang": 0.1, "binding_energy_eV": {"r²SCAN": 72.77, "RPBE": 72.81, "PBEsol": 72.76}, "shifts": [{"from": "the substrate's own line", "eV": {"r²SCAN": 0.35, "RPBE": 0.33, "PBEsol": 0.31}, "initial-state_part_in_r²SCAN_eV": 0.23, "final-state_part_in_r²SCAN_eV": 0.12}], "in_r²SCAN": {"bader_charge_without_and_with_the_hole_e": [1.93, 0.7], "correction_for_the_hole's_images_already_included_eV": 0.0}}, {"line": "Al 2p3/2", "atom": "Al7", "which_is": "surface Al bonded to 6 Ni and 4 Al, and to F of the species", "atoms_like_it_with_itself": 2, "bond_lengths_ang": {"Ni": [2.46, 2.5, 2.55, 2.55, 2.61, 2.65], "Al": [2.75, 2.79, 2.96, 2.99], "species F": [1.87]}, "height_over_the_clean_face's_outermost_heavy_atom_ang": 0.1, "binding_energy_eV": {"r²SCAN": 72.9, "RPBE": 72.93, "PBEsol": 72.91}, "shifts": [{"from": "the substrate's own line", "eV": {"r²SCAN": 0.48, "RPBE": 0.45, "PBEsol": 0.45}, "initial-state_part_in_r²SCAN_eV": 0.61, "final-state_part_in_r²SCAN_eV": -0.13}], "in_r²SCAN": {"bader_charge_without_and_with_the_hole_e": [1.78, 0.41], "correction_for_the_hole's_images_already_included_eV": 0.0}}], "agreement_of_the_functionals": {"shifts_whose_sign_they_agree_on": 7, "shifts_whose_sign_they_disagree_on": 0, "their_mean_span": "0.11 eV, or 3% of the shifts' mean size"}, "clean_face's_top_atoms'_binding_energies_in_r²SCAN_eV": ["Al bonded to 6 Ni and 4 Al, 0.0 Å deep: 72.25", "Ni bonded to 6 Al and 4 Ni, 0.2 Å deep: 852.50", "Al bonded to 8 Ni and 6 Al, 2.1 Å deep: 72.27", "Ni bonded to 8 Al and 6 Ni, 2.1 Å deep: 852.83"], "structure": {"about": "In Å, with z along the outward normal. The atoms with lines are numbered, and the rest of the species and the slab's nearest atoms follow.", "cell_ang": [[11.43, 0.0, 0.0], [-5.715, 8.082, 0.0], [0.0, 0.0, 20.0]], "atoms": ["S1 0.00 0.00 0.00", "F2 -2.82 2.18 -0.67", "F3 1.69 2.18 -0.19", "F4 -0.69 1.15 0.84", "Ni5 -0.05 0.04 -1.96", "Al6 1.62 -1.97 -1.96", "Al7 -4.16 2.07 -1.98", "F 1.19 -0.11 1.02", "F -0.83 -1.12 0.76", "F 1.51 -2.40 -0.31", "Al 1.59 2.11 -1.88", "Al -1.41 2.12 -1.99", "Ni 3.10 -3.89 -2.37", "Ni -5.53 0.05 -2.25", "Al -1.39 -2.04 -2.12", "Al -1.29 0.04 -4.13", "Ni -5.65 4.06 -2.29", "Ni -2.73 2.06 -4.10", "Ni 3.13 0.05 -2.29", "Ni -2.77 -0.05 -2.31", "Ni 0.15 -1.96 -4.05", "Ni 2.99 -1.95 -4.13", "Ni -5.57 2.06 -4.18", "Al 1.55 0.05 -4.05", "Al -6.95 2.05 -2.03", "Ni 0.14 2.03 -4.02", "Al 4.50 -1.94 -2.03", "Al 1.56 -3.99 -4.14", "Al -4.15 0.04 -4.17", "Ni -2.68 -4.02 -2.30", "Ni 5.79 -4.00 -2.28"]}, "run_times": ["the ground state of a slab in VASP, in PBEsol and then RPBE and then r²SCAN (71 atoms): 1,048 s on 16 vCPUs (AMD EPYC).", "a core hole of a slab in VASP, in PBEsol and then RPBE and then r²SCAN, 7 runs (71 atoms): 735 to 1,310 s each on 16 vCPUs (AMD EPYC, Intel Xeon)."]}